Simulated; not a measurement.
{"formula": "Ba2CaAs2", "space_group": "P2_1/c", "property": "band gap under pressure", "method": {"name": "r²SCAN+rVV10, from cells of slightly less and more volume with the shape and atoms relaxed, at 0 K", "program": "dft", "known_error": "In our tests of r²SCAN on nine mostly stiff crystals without moments, the gap's dE/d ln V was on average 1.0 eV from the measured one and its dE/dP 7 meV per GPa, though a soft crystal's error per GPa can be many times that."}, "notes": ["The remaining notes are on the crystal's structure and ground state.", "The gap in r²SCAN+rVV10 is typically 20 to 30% too narrow, by our tests."], "caution": "Some of these results are doubtful; see the notes after them.", "structure": {"cell": {"a": 10.068, "b": 8.456, "c": 8.332, "beta": 97.47}, "sites": [["Ba", "4e", 0.0739, 0.2269, 0.0325], ["Ba", "4e", 0.3236, 0.6628, 0.9488], ["Ca", "4e", 0.376, 0.0947, 0.8499], ["As", "4e", 0.127, 0.563, 0.2397], ["As", "4e", 0.4034, 0.1077, 0.2012]], "relaxed_in": "r²SCAN+rVV10", "starting_structure": "a calculated one from the Alexandria database"}, "values": {"gap_slope_with_pressure_meV_per_GPa": -4.1, "gap_slope_with_log_volume_eV": 0.14, "least_direct_gap_slope_with_log_volume_eV": -0.12, "hydrostatic_bulk_modulus_GPa": 33.3}, "ground_state": {"method": "r²SCAN+rVV10", "program": "dft", "energy_above_hull_meV_per_atom": 4, "band_gap_eV": 1.74, "magnetic_order": "none"}, "notes_on_the_results": {"notes": ["With 2% less and more volume (steps of 0.02 in ln V), and the shape and atoms relaxed, the pressure changes by +0.69 and −0.64 GPa, which is a bulk modulus of 33.3 GPa. Each 1% of volume changes a by 0.34%, b by 0.39% and c by 0.27%, and the angles too.", "The r²SCAN+rVV10 gap changes by −4 meV when squeezed and by +1 meV when stretched, so dE/d ln V is 0.14 eV and dE/dP is −4.1 meV per GPa. The two sides differ, so that slope is rough.", "The least direct gap changes by 0 meV when squeezed and by −5 meV when stretched, so its dE/d ln V is −0.12 eV and its dE/dP is 3.7 meV per GPa. The two sides differ, so that slope is rough.", "A slope of under 1 eV in the volume is within the method's error, so even its sign is unsure."]}, "run_times": {"this_property": ["r²SCAN+rVV10 relaxation in a fixed cell, 7 runs (20 atoms, 60 k-points): from 17 s (1 step) to 43 s (4 steps) on 16 vCPUs (AMD EPYC), summing to 3.4 min.", "r²SCAN+rVV10 single point with band energies, 3 runs (20 atoms, 18 k-points): from 21 s (bands at 49 k-points) to 24 s (bands at 50 k-points) on 16 vCPUs (AMD EPYC), summing to 67 s.", "Together these used 73 vCPU-minutes."]}}